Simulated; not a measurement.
{"formula": "C3H6N4O3", "space_group": "C2/c", "property": "relaxed structure and formation energy", "method": {"name": "r²SCAN+rVV10", "program": "dft", "known_error": "On molecular and organic crystals with hydrogen in our tests, none with a Hubbard U, it put 14 formation energies 0.1 eV per atom below their measured enthalpies, and made volumes 5% too small, on average. Its competing phases and elements may have used any of our builds. Put on one zero, their energies agreed within 0.13 meV per atom in nine of ten, but about one magnetic run in fifty ended in another state."}, "notes": ["The hull is built from a list of measured and predicted phases of these elements, in the same method. Most of those were relaxed by a learned potential and then loosely by DFT, which in a few left the potential's cell as it was.", "The formation energy leaves out zero-point energy, which matters with so much hydrogen, and in our tests those of compounds rich in N–H bonds lay 0.06 to 0.19 eV per atom below their measured enthalpies.", "The cohesive energy is relative to free atoms, and not to free molecules.", "The groups are judged by their atoms' distances, and leave out bonds to metals.", "A label such as C1 counts that element's sites, in the structure's order.", "The formation energy is relative to graphite, H₂ molecules, O₂ molecules and N₂ molecules.", "Our list of phases has no other structure of this formula, so none was compared.", "In a crystal of molecules, the gap in r²SCAN+rVV10 was typically 35 to 45% narrower than by G₀W₀ in our tests."], "values": {"formation_energy_eV_per_atom": -0.643, "energy_above_hull_meV_per_atom": 5, "cohesive_energy_eV_per_atom": 4.7, "band_gap_eV": 4.79, "gap_is_direct": true, "least_direct_gap_eV": 4.79, "density_g_per_cm3": 1.87, "volume_Å3_per_atom": 8.09, "magnetic_order": "none", "covalent_groups_of_non_metals_per_formula_unit": {"C3H6N4O3": 1}, "dimensions_of_bonding": 0, "is_polar": false, "nearest_neighbours_Å": {"H–N": 1.01, "C–O": 1.23}, "neighbours": {"C1, C2 and C3": "1 O at 1.23 to 1.25 Å and 2 N at 1.32 to 1.40 Å", "H1, H2 and H6": "1 N at 1.01 to 1.02 Å, facing 1 O at 2.04 to 2.12 Å (N–H···O 125 to 150°)", "H3, H4 and H5": "1 N at 1.02 to 1.03 Å, facing 1 O at 1.76 to 1.89 Å (N–H···O 167 to 173°)", "O1, O2 and O3": "1 C at 1.23 to 1.25 Å", "N1 and N3": "1 H at 1.02 to 1.03 Å and 2 C at 1.38 to 1.40 Å (C–N–C 128 to 129°)", "N2 and N4": "2 H at 1.01 to 1.02 Å (121° apart) and 1 C at 1.32 to 1.33 Å"}, "lowest_mixture_of_other_formulas": [{"formula": "NH4HCO3", "space_group": "Pccn", "share_of_atoms": 0.469, "formation_energy_eV_per_atom": -0.965, "structure_is_from": "the Materials Project"}, {"formula": "NH4CH2O2N", "space_group": "Ibam", "share_of_atoms": 0.258, "formation_energy_eV_per_atom": -0.731, "structure_is_from": "the Materials Project"}, {"formula": "N2", "space_group": "P4_2/mnm", "share_of_atoms": 0.156, "formation_energy_eV_per_atom": -0.047, "structure_is_from": "the Materials Project"}, {"formula": "C", "share_of_atoms": 0.117}], "energy_above_that_mixture_meV_per_atom": 5}, "measured": ["Measured at an unlisted temperature: a = 7.209 Å, b = 7.143 Å, c = 21.644 Å and β = 95.47° (Ringertz, Acta Crystallographica 20, 932, 1966; COD 2311068). The relaxed volume is 6.6% smaller. In the measured cell, the relaxed fractional coordinates put every atom but H within 0.11 Å of its measured place, and every H within 0.37 Å. A measured place of H is often rough, above all where it was found with X-rays, which hardly see H and put it too near the atom that it is bonded to.", "Measured: volume 8.67 Å³/atom (diffraction)."], "structure": {"cell": {"a": 7.021, "b": 7.061, "c": 20.921, "beta": 92.83}, "sites": [["C", "8f", 0.0068, 0.2005, 0.1256], ["C", "8f", 0.0907, 0.0877, 0.9373], ["C", "8f", 0.168, 0.4141, 0.2054], ["H", "8f", 0.0256, 0.4289, 0.6354], ["H", "8f", 0.1442, 0.057, 0.6216], ["H", "8f", 0.1356, 0.3041, 0.7005], ["H", "8f", 0.1799, 0.4197, 0.0015], ["H", "8f", 0.1889, 0.1267, 0.2018], ["H", "8f", 0.2707, 0.1341, 0.4574], ["O", "8f", 0.0498, 0.2573, 0.9448], ["O", "8f", 0.1068, 0.3137, 0.3992], ["O", "8f", 0.2334, 0.0869, 0.7432], ["N", "8f", 0.0241, 0.0145, 0.1069], ["N", "8f", 0.1, 0.4285, 0.6782], ["N", "8f", 0.1327, 0.2408, 0.1763], ["N", "8f", 0.2351, 0.0008, 0.9679]], "relaxed_in": "r²SCAN+rVV10", "before_relaxation": {"source": "a measured one from the Crystallography Open Database", "space_group": "C2/c", "cell": {"a": 7.209, "b": 7.143, "c": 21.644, "beta": 95.47}, "sites": [["C", "8f", 0.0071, 0.1919, 0.1264], ["C", "8f", 0.0916, 0.0906, 0.9368], ["C", "8f", 0.167, 0.4016, 0.2059], ["H", "8f", 0.034, 0.445, 0.641], ["H", "8f", 0.111, 0.063, 0.633], ["H", "8f", 0.142, 0.314, 0.7], ["H", "8f", 0.182, 0.415, 0.002], ["H", "8f", 0.186, 0.121, 0.202], ["H", "8f", 0.242, 0.137, 0.458], ["O", "8f", 0.0515, 0.2565, 0.9439], ["O", "8f", 0.1028, 0.3043, 0.3984], ["O", "8f", 0.2368, 0.0988, 0.7433], ["N", "8f", 0.0237, 0.0094, 0.1077], ["N", "8f", 0.1017, 0.4434, 0.6782], ["N", "8f", 0.132, 0.2299, 0.1771], ["N", "8f", 0.2335, 0.003, 0.967]]}}, "notes_on_the_results": {"notes": ["DFT reaches this structure both by itself and after a learned potential has taken the relaxation's first steps. No distortion of lower symmetry was looked for, except any that an order of spins or orbitals brings, so the crystal may be unstable against one.", "Its volume ends 7% smaller than in the measured structure from which it began. The calculation leaves out thermal and zero-point expansion.", "Through its 1 O and 2 N, C1 shares corners with 2 C (C–N–C 128 to 129°). Through their 1 O and 2 N, C2 and C3 each share a corner with 1 C (C–N–C 128 to 129°).", "The strongest bonds, judged by their lengths, form separate C₃H₆O₃N₄ groups, and the shortest contact between those is H–O at 1.76 Å. Between atoms other than H it is O–N at 2.78 Å.", "The relaxed crystal is itself among the listed phases, one from the Materials Project, and the Materials Project or the COD lists a sample in its space group.", "No moments survive from a start with parallel spins.", "The band gap is direct, at the zone-boundary point k = (0, 1, 0). Here k is in the reciprocal axes of the conventional cell."]}, "run_times": {"relaxation_and_ground_state": ["The learned potential PET-MAD, first guess at the structure, which DFT may not use (64 atoms): 28 s on 4 vCPUs (AMD EPYC).", "r²SCAN+rVV10 single point, 2 runs (64 atoms, 25 k-points, spin-polarised): 21 to 22 s each on 16 vCPUs (Intel Xeon).", "r²SCAN+rVV10 relaxation, 4 runs (64 atoms): from 8 s (15 k-points, 7 steps) to 23 s (15 k-points, 5 steps) on 16 vCPUs, summing to 63 s.", "r²SCAN+rVV10 single point with band energies, 3 runs (64 atoms, 25 k-points): from 6 s (bands at 11 k-points) to 25 s (bands at 54 k-points) on 16 vCPUs, summing to 46 s.", "Together these used 42 vCPU-minutes."]}}